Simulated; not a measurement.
{"formula": "NaSr2WO6", "space_group": "P2_1/c", "property": "orbital make-up of the electronic states", "method": {"name": "r²SCAN, with Löwdin's projections of the states", "program": "our DFT code", "known_error": "In our tests on 61 crystals, our DFT code and VASP agreed within 0.05 eV on a centre and 1 point on a share nine times in ten, but another choice of orbitals often changes a share by 10 to 60% of itself, and typically moves a centre by 0.1 eV, or by 0.3 for an early metal's d and 0.7 for a metal's p."}, "notes": ["Our DFT code projects the states on free atoms' orbitals, made orthogonal by Löwdin's method, and our own script averages over energy, so counts and shares are approximate.", "A shell's centre is the mean energy of the middle 80% of its filled states, over all its element's atoms, and its marks are the means around their 10% and 90% points. Its count includes its share of the bonds, so a formally empty shell has one too.", "What a shell has below the lowest energy that is counted, as in the 2s bands of N, O and F, is left out, so its count can be short.", "Energies are from the Fermi level, and states are counted down to −12 eV. A shell may have gaps between its marks, so its centre is a mean and needn't be a level. Weight in a distant band can pull a mark far out, and the centre too.", "Densities of states are of both spins, and are converged to about 5%, except beside narrow peaks and in dips. Those at the Fermi level are averaged over about 0.1 eV, so beside a steep edge they take in its tail.", "The rest of the states lies in shells that aren't named, such as most elements' outer s, or in no orbital, as between the atoms. Most metals' empty p shells aren't projected on, so their neighbours' counts and shares take in part of that weight.", "The empty d shell of Sr is projected on for the shares, and not for the counts.", "The d shell of Sr is wide enough to take in part of the neighbours' states, so its weight at the Fermi level can be too high.", "These states are calculated without spin–orbit coupling, which would split W 5d.", "The remaining notes are on the crystal's structure and ground state.", "Without a U, r²SCAN can turn an insulating oxide or halide with moments into a metal.", "r²SCAN can give a metal moments that are too large, or that the real one lacks, and can choose the wrong order."], "caution": "The crystal's structure or ground state is in some doubt; see the notes after the results.", "structure": {"cell": {"a": 5.73, "b": 5.989, "c": 9.822, "beta": 124.43}, "sites": [["Na", "2a", 0, 0, 0], ["Sr", "4e", 0.2272, 0.0583, 0.7444], ["W", "2d", 0.5, 0, 0.5], ["O", "4e", 0.1898, 0.1781, 0.4594], ["O", "4e", 0.2716, 0.7354, 0.4468], ["O", "4e", 0.3675, 0.0329, 0.2735]], "relaxed_in": "r²SCAN", "starting_structure": "a calculated one from the Alexandria database"}, "values": {"filled_shells": {"W 5d": {"electrons_per_atom": 3.0, "centre_eV": -3.88, "lower_mark_eV": -4.3, "upper_mark_eV": -3.5}, "O 2p": {"electrons_per_atom": 5.0, "centre_eV": -1.8, "lower_mark_eV": -4.0, "upper_mark_eV": -0.4}}, "states_at_the_fermi_level_per_eV_per_atom": 0.15, "mean_states_per_eV_per_atom_in_ranges_from_the_fermi_level": {"−1.5 to 0 eV": 1.04, "−0.3 to 0 eV": 0.67, "0 to 0.3 eV": 0.33, "0 to 1.5 eV": 0.067}, "shares_at_the_fermi_level_percent": {"O 2p": 96, "Sr 4d": 2, "the rest": 2}, "states_at_the_fermi_level_per_eV_per_atom_of_its_element": {"Sr 4d": 0.018, "W 5d": 0.006, "O 2p": 0.24}}, "ground_state": {"method": "r²SCAN", "program": "our DFT code", "energy_above_hull_meV_per_atom": 81, "magnetic_order": "ferromagnetic", "kind_of_order_is_decided_in_this_method": false}, "notes_on_the_results": {"notes": ["Within 1.5 eV of the Fermi level the density of states, per eV and atom and averaged over about 0.1 eV, is highest (1.63) at −0.40 eV. It stays above half of that from −1.13 to −0.18 eV. Within 1.5 eV of the Fermi level it is lowest (0.000) at the upper end of that range.", "The remaining notes are on the crystal's structure and ground state.", "The magnetic order is undecided, since the lowest states are too close to rank with confidence."]}, "run_times": {"this_property": ["Our DFT code, r²SCAN single point with density of states, 2 runs (20 atoms, 180 k-points, 1,056-point k-mesh for the density of states, spin-polarised): 2.1 to 2.2 min each on 16 vCPUs (Intel Xeon).", "Of these, the runs added for the analysis of the shells (methods run: r²SCAN) used 35 vCPU-minutes.", "Of these, the runs added for the analysis of the Fermi level (methods run: r²SCAN) used 34 vCPU-minutes.", "A calculation may also rest on runs that weren't added for it."]}}